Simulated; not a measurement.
{"formula": "Mg2SiO4", "space_group": "I-42d", "property": "effective masses", "method": {"name": "r²SCAN without spin–orbit coupling or phonons, as the bare bands' conductivity masses, averaged over each edge's carriers at 300 K", "program": "The DFT code and BoltzTraP2 26.3.1", "known_error": "We have no test on bands as narrow as its holes', whose masses depend strongly on the functional, and whose real carriers often hop as small polarons, while in our tests the electrons' masses of 12 semiconductors were 8% off HSE06's."}, "notes": ["A carrier's mass is the harmonic mean over directions.", "The distance to the next band is the least at one k-point, among the states within 0.1 eV of the edge.", "Coordinates of k are in the reciprocal axes of the conventional cell.", "The remaining notes are on the crystal's structure and ground state.", "The gap in r²SCAN is typically 20 to 30% too narrow, by our tests."], "structure": {"cell": {"a": 6.933, "c": 6.442}, "sites": [["Mg", "8d", 0.3146, 0.25, 0.125], ["Si", "4a", 0, 0, 0], ["O", "16e", 0.016, 0.1992, 0.8652]], "relaxed_in": "r²SCAN", "starting_structure": "a calculated one from the Alexandria database"}, "values": {"electron_mass_mₑ": 0.42, "electron_density_of_states_mass_mₑ": 0.42, "effective_density_of_conduction_states_at_300_K_per_cm3": 6.7e+18, "conduction_bottom_at": "Γ", "distance_to_the_next_conduction_band_eV": 3.21, "hole_mass_mₑ": 5.5, "hole_masses_by_direction_mₑ": {"in the ab plane": 4.1, "along c": 17}, "hole_density_of_states_mass_mₑ": 14, "effective_density_of_valence_states_at_300_K_per_cm3": 1.3e+21, "valence_top_at": "near k = (0.29, 0, 0)", "distance_to_the_next_valence_band_eV": 0.0}, "ground_state": {"method": "r²SCAN", "program": "dft", "energy_above_hull_meV_per_atom": 59, "magnetic_order": "none"}, "notes_on_the_results": {"notes": ["The remaining notes are on the crystal's structure and ground state.", "The crystal lies 59 meV per atom above another structure of this formula, a measured one (COD 9014297) in space group Pnma."]}, "run_times": {"this_property": ["r²SCAN single point with band energies, 3 runs (14 atoms, 4×4×4 k-mesh): from 7 s (bands at 1 k-point) to 11 s (bands at 40 k-points) on 4 vCPUs (AMD EPYC), summing to 28 s.", "r²SCAN single point with band energies, 4 runs (14 atoms, 4×4×4 k-mesh): from 11 s (bands at 228 k-points) to 17 s (bands at 320 k-points) on 16 vCPUs (AMD EPYC), summing to 53 s.", "BoltzTraP2, band interpolation and Boltzmann transport (14 atoms, 5 bands, 472 irreducible k-points): 20 s on 4 vCPUs (AMD EPYC).", "Together these used 17 vCPU-minutes."]}}